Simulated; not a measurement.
{"material": "amorphous SiO₂/largely crystalline HfO₂ with an oxide layer of 75% Mg and 25% Sc", "family": "dipole layers between amorphous silica and largely crystalline hafnia", "design": {"dopant": "Mg", "codopant": "Sc", "share": 25}, "added_cations_1e14_per_cm2": {"Mg": 5.44, "Sc": 1.81}, "method": "Learned potentials made this structure. NEP89 quenched the two films, and PET-MAD relaxed them, and then, with every mass set to 25 u, melted the middle of the stack at 5000 K, held it at 3200 K for 4.5 ps, cooled it to 1400 K in 9 ps and then to 100 K, and relaxed it. r²SCAN at 500 eV (PAW, Γ point, dipole correction) then relaxed it for up to 12 steps, towards 0.12 eV/Å. Atoms tagged 0 stayed where the potentials put them, and those tagged 2 moved as one body. The undoped stacks' and crystalline oxides' values were calculated beforehand in the DFT code, with the same PAW files. A threshold shift is the vacuum step of a blank, which is the same stack with a layer of HfO₂, less this stack's.", "check_against_measurements": "This method missed its check: for six elements, differences between mean shifts were 0.32 V off, where 0.25 was allowed and predicting no change gives 0.44. That supports a large change's direction, and not its size. The other quantities are unchecked. Measured with Sc alone, in other stacks: −0.05 V for a whole film of its oxide, with fixed charge taken out (Adachi et al., ECS Transactions 11(4), 157, 2007).", "limits": "There is no silicon channel, gate metal or fixed charge, and the layer was put at the interface by hand. The potentials have no explicit long-range electrostatics. PET-MAD's energies favour large dipoles more than r²SCAN's do, so it probably exaggerates differences between layers. The slab's free faces can set its gap. The melt's height is fixed by an assumed volume for each oxide, which the added thickness mostly repeats.", "note": "This is one small glass. Its step scatters from glass to glass by 0.6 to 1.2 V, depending on the layer, so only the mean of many is a prediction. A state's shares are as the DFT code divides it among the atoms, and another division would give other shares.", "zero_of_the_shifts": "The blank only adds HfO₂ to HfO₂, which should shift nothing, yet its vacuum step lies 0.26 ± 0.05 V from that of the stack with no layer, for an unknown cause. So the zero of these shifts is unsure by about that much, and those from the blank were mostly more negative than the measured ones.", "threshold_shift_of_all_cells_V": {"mean": -0.385, "standard_error": 0.079, "cells": 128, "mean_from_the_stack_with_no_layer": -0.121}, "r2SCAN": {"vacuum_step_hafnia_less_silica_eV": -0.555, "slab_gap_eV": 4.208, "highest_filled_state_shares": {"Si": 0.03, "O": 0.94, "Hf": 0.02, "Mg": 0.01, "Sc": 0.0}, "lowest_empty_state_shares": {"Si": 0.06, "O": 0.47, "Hf": 0.29, "Mg": 0.05, "Sc": 0.14}, "threshold_shift_V": -1.139, "largest_force_left_eV_per_angstrom": 0.115, "dopants": {"Mg": {"effective_coordination_number": 3.9, "oxygen_bond_angstrom": 2.004, "share_of_its_oxygens_on_Si": 0.68, "share_of_its_oxygens_on_Hf": 0.37}, "Sc": {"effective_coordination_number": 4.57, "oxygen_bond_angstrom": 2.071, "share_of_its_oxygens_on_Si": 0.8, "share_of_its_oxygens_on_Hf": 0.5}}, "Si_O_Si_bridges": 38, "oxygens_on_one_Si": 20, "O_O_bonds": 0}, "structure_from_the_learned_potentials": {"cell_angstrom": [10.5, 10.5, 28.0], "elements": "Si O O O O O Si O O O O O Si Si O Si O O O Si O O O Si O Si Si Si O O Si Si O Si Si Si O O O Si Si O Si O O Si O O O O O Si O Si O O O O Si O Si O Si O O O O O O O O O O O O O O O Hf Hf O O O O O Hf Hf Hf Hf O O O O O O O Hf O Hf Hf O Hf O Hf Hf O O O O O Hf O O O O O O Hf O O O Hf O O Hf Hf O Hf O O Hf O Hf Hf O Hf O O O O O O Hf Hf Mg O Mg Mg Sc Sc O O Mg Mg O O O O Mg O O", "tags": "11011111001111111000010010000111011000100000100000101010101000101110011111122212122121211121221121222221222111211212211212111112221221221112221111111111111111111", "positions_angstrom": [[10.218, 2.889, 11.483], [5.694, 4.965, 13.073], [5.498, 1.942, 7.681], [4.464, 7.296, 12.142], [10.264, 4.468, 11.112], [3.512, 7.892, 9.805], [2.489, 6.76, 9.326], [10.475, 9.324, 12.112], [8.62, 5.064, 6.581], [3.021, 6.167, 7.887], [3.528, 8.956, 15.458], [8.026, 9.824, 12.73], [3.783, 8.518, 11.307], [1.454, 4.44, 14.912], [6.335, 1.351, 10.957], [4.368, 10.33, 15.651], [6.686, 6.43, 11.124], [2.45, 4.68, 5.678], [6.457, 4.384, 7.91], [3.416, 8.642, 6.142], [3.221, 0.674, 7.321], [8.288, 6.138, 9.088], [1.993, 8.897, 6.938], [6.089, 3.212, 6.858], [6.222, 5.308, 19.002], [8.752, 9.887, 7.203], [2.376, 6.126, 6.372], [6.188, 8.374, 7.693], [5.011, 3.895, 5.855], [3.912, 1.497, 9.765], [1.289, 9.3, 13.098], [4.802, 1.0, 11.107], [9.232, 0.253, 5.904], [7.514, 7.27, 10.065], [9.053, 8.612, 12.359], [0.744, 7.982, 7.464], [3.233, 3.182, 7.674], [9.786, 8.64, 7.376], [0.97, 7.469, 8.999], [7.53, 5.58, 7.697], [8.826, 3.444, 6.482], [0.48, 1.343, 7.521], [0.002, 1.269, 5.961], [3.533, 9.895, 5.112], [1.987, 5.743, 10.422], [3.462, 3.5, 6.074], [7.404, 2.807, 6.011], [4.726, 8.61, 7.075], [8.807, 0.345, 8.522], [3.287, 2.171, 5.167], [6.436, 7.076, 13.862], [3.953, 1.818, 8.222], [1.228, 2.518, 11.872], [2.821, 0.724, 5.714], [1.078, 8.162, 14.245], [9.991, 2.781, 5.554], [4.653, 9.84, 11.145], [9.069, 2.975, 8.024], [5.81, 6.482, 12.472], [6.768, 6.92, 7.275], [9.789, 1.638, 8.581], [0.836, 6.633, 6.534], [6.142, 5.569, 14.591], [7.237, 9.408, 7.029], [4.032, 1.638, 12.348], [9.844, 1.877, 10.194], [2.405, 8.762, 12.047], [3.229, 7.18, 5.461], [1.272, 0.677, 5.2], [8.81, 7.919, 10.8], [1.432, 2.928, 15.617], [6.533, 8.322, 9.3], [0.975, 5.298, 18.555], [8.933, 5.318, 19.212], [8.74, 0.076, 17.476], [10.099, 5.326, 22.839], [2.042, 5.332, 22.878], [7.61, 3.584, 21.07], [2.505, 1.85, 17.013], [0.894, 0.076, 22.459], [8.717, 8.764, 15.522], [10.137, 3.575, 20.882], [2.043, 8.825, 22.878], [10.37, 4.944, 14.704], [4.844, 5.338, 22.82], [10.405, 0.178, 18.664], [3.475, 8.83, 21.344], [10.31, 3.682, 18.8], [10.074, 7.257, 15.165], [3.711, 8.863, 19.247], [4.845, 1.837, 22.822], [0.865, 7.686, 16.9], [10.136, 7.078, 20.882], [4.885, 7.082, 20.862], [1.0, 2.091, 18.487], [6.314, 1.581, 18.649], [8.727, 5.333, 21.366], [6.236, 8.989, 18.605], [8.727, 1.834, 21.366], [0.895, 7.078, 22.461], [7.612, 7.085, 21.071], [6.135, 0.086, 22.454], [4.844, 8.835, 22.818], [2.398, 8.879, 17.544], [0.896, 3.577, 22.461], [2.356, 0.078, 21.06], [4.884, 3.581, 20.866], [6.505, 3.544, 17.263], [3.877, 0.082, 17.273], [3.795, 5.312, 19.256], [6.137, 3.584, 22.453], [3.568, 7.143, 17.406], [6.573, 7.01, 17.212], [7.284, 5.335, 22.883], [3.758, 1.796, 19.237], [2.359, 3.581, 21.064], [10.1, 8.834, 22.838], [7.88, 8.588, 17.381], [1.279, 0.072, 17.132], [2.046, 1.827, 22.878], [5.965, 10.235, 15.598], [6.137, 7.085, 22.451], [9.032, 1.931, 19.198], [0.996, 8.896, 19.076], [5.088, 7.056, 18.722], [7.597, 5.254, 17.524], [2.278, 4.17, 13.553], [3.476, 1.83, 21.346], [7.287, 1.837, 22.888], [7.608, 0.087, 21.072], [5.007, 3.55, 18.722], [7.284, 8.837, 22.884], [3.475, 5.333, 21.346], [5.074, 0.087, 18.895], [2.356, 7.08, 21.059], [8.726, 8.836, 21.365], [8.961, 8.592, 19.107], [9.085, 6.77, 17.096], [3.552, 3.521, 17.336], [4.883, 0.084, 20.865], [10.104, 1.827, 22.835], [10.135, 0.074, 20.879], [10.43, 7.089, 18.684], [7.862, 1.965, 17.369], [3.546, 6.964, 15.388], [3.615, 1.228, 15.213], [1.834, 4.385, 11.727], [8.0, 1.058, 11.713], [8.857, 3.472, 14.626], [2.518, 1.927, 13.496], [9.196, 7.333, 13.307], [9.072, 2.556, 12.615], [7.713, 10.306, 14.697], [2.703, 5.323, 17.586], [7.533, 4.937, 15.184], [1.554, 0.247, 13.657], [8.121, 1.76, 15.325], [9.115, 3.632, 17.115], [10.297, 6.19, 10.276], [4.92, 5.623, 15.56], [2.11, 5.629, 15.739]]}, "structure_after_r2SCAN": {"cell_angstrom": [10.5, 10.5, 28.0], "elements": "Si O O O O O Si O O O O O Si Si O Si O O O Si O O O Si O Si Si Si O O Si Si O Si Si Si O O O Si Si O Si O O Si O O O O O Si O Si O O O O Si O Si O Si O O O O O O O O O O O O O O O Hf Hf O O O O O Hf Hf Hf Hf O O O O O O O Hf O Hf Hf O Hf O Hf Hf O O O O O Hf O O O O O O Hf O O O Hf O O Hf Hf O Hf O O Hf O Hf Hf O Hf O O O O O O Hf Hf Mg O Mg Mg Sc Sc O O Mg Mg O O O O Mg O O", "tags": "11011111001111111000010010000111011000100000100000101010101000101110011111122212122121211121221121222221222111211212211212111112221221221112221111111111111111111", "positions_angstrom": [[10.337, 2.851, 11.447], [5.774, 4.922, 12.942], [5.498, 1.942, 7.681], [4.59, 7.299, 12.045], [10.404, 4.42, 11.065], [3.543, 7.951, 9.764], [2.52, 6.802, 9.322], [10.677, 9.235, 11.942], [8.62, 5.064, 6.581], [3.021, 6.167, 7.887], [3.698, 8.827, 15.216], [8.216, 9.802, 12.602], [3.936, 8.563, 11.246], [1.596, 4.351, 14.787], [6.439, 1.415, 10.922], [4.496, 10.202, 15.489], [6.862, 6.467, 11.14], [2.45, 4.68, 5.678], [6.457, 4.384, 7.91], [3.416, 8.642, 6.142], [3.221, 0.674, 7.321], [8.305, 6.115, 9.056], [1.993, 8.897, 6.938], [6.089, 3.212, 6.858], [6.355, 5.178, 18.834], [8.752, 9.887, 7.203], [2.376, 6.126, 6.372], [6.188, 8.374, 7.693], [5.011, 3.895, 5.855], [3.97, 1.503, 9.765], [1.404, 9.31, 13.044], [4.923, 0.986, 11.06], [9.232, 0.253, 5.904], [7.603, 7.285, 10.009], [9.227, 8.589, 12.212], [0.744, 7.982, 7.464], [3.233, 3.182, 7.674], [9.786, 8.64, 7.376], [1.0, 7.484, 9.0], [7.53, 5.58, 7.697], [8.826, 3.444, 6.482], [0.48, 1.343, 7.521], [0.002, 1.269, 5.961], [3.533, 9.895, 5.112], [2.067, 5.82, 10.474], [3.462, 3.5, 6.074], [7.404, 2.807, 6.011], [4.726, 8.61, 7.075], [8.807, 0.345, 8.522], [3.287, 2.171, 5.167], [6.493, 6.994, 13.857], [3.953, 1.818, 8.222], [1.353, 2.432, 11.742], [2.821, 0.724, 5.714], [1.187, 8.106, 14.109], [9.991, 2.781, 5.554], [4.879, 9.824, 11.009], [9.069, 2.975, 8.024], [5.91, 6.467, 12.424], [6.768, 6.92, 7.275], [9.789, 1.638, 8.581], [0.836, 6.633, 6.534], [6.244, 5.427, 14.484], [7.237, 9.408, 7.029], [4.13, 1.514, 12.332], [9.86, 1.847, 10.187], [2.658, 8.952, 12.086], [3.229, 7.18, 5.461], [1.272, 0.677, 5.2], [8.935, 7.96, 10.646], [1.558, 2.854, 15.512], [6.564, 8.312, 9.29], [1.104, 5.154, 18.354], [9.068, 5.175, 19.028], [8.862, -0.073, 17.289], [10.241, 5.181, 22.657], [2.184, 5.187, 22.696], [7.752, 3.439, 20.888], [2.654, 1.709, 16.936], [1.036, -0.068, 22.277], [8.839, 8.625, 15.329], [10.279, 3.431, 20.699], [2.185, 8.681, 22.696], [10.521, 4.873, 14.559], [4.986, 5.193, 22.638], [10.51, 0.01, 18.498], [3.617, 8.686, 21.162], [10.441, 3.543, 18.618], [10.214, 7.141, 14.998], [3.855, 8.724, 19.077], [4.987, 1.692, 22.64], [0.969, 7.564, 16.733], [10.278, 6.933, 20.7], [5.027, 6.938, 20.679], [1.125, 1.952, 18.349], [6.428, 1.441, 18.482], [8.869, 5.189, 21.184], [6.386, 8.849, 18.445], [8.869, 1.689, 21.184], [1.037, 6.934, 22.278], [7.754, 6.941, 20.888], [6.277, -0.059, 22.271], [4.986, 8.69, 22.636], [2.508, 8.741, 17.399], [1.038, 3.433, 22.278], [2.498, -0.067, 20.878], [5.026, 3.436, 20.683], [6.65, 3.408, 17.107], [3.985, -0.099, 17.106], [3.93, 5.182, 19.07], [6.279, 3.44, 22.271], [3.708, 7.034, 17.23], [6.696, 6.878, 17.04], [7.426, 5.191, 22.701], [3.862, 1.638, 19.022], [2.501, 3.436, 20.881], [10.242, 8.689, 22.656], [8.01, 8.45, 17.198], [1.398, -0.067, 17.002], [2.188, 1.682, 22.696], [6.106, 10.149, 15.5], [6.279, 6.941, 22.268], [9.157, 1.789, 19.01], [1.146, 8.728, 18.932], [5.222, 6.926, 18.55], [7.72, 5.129, 17.36], [2.417, 4.06, 13.43], [3.618, 1.686, 21.164], [7.429, 1.692, 22.706], [7.75, -0.058, 20.89], [5.148, 3.418, 18.542], [7.426, 8.692, 22.702], [3.617, 5.188, 21.164], [5.209, -0.072, 18.713], [2.498, 6.936, 20.877], [8.868, 8.692, 21.182], [9.115, 8.479, 18.918], [9.205, 6.642, 16.918], [3.694, 3.393, 17.169], [5.025, -0.061, 20.683], [10.246, 1.683, 22.652], [10.277, -0.071, 20.697], [10.559, 6.937, 18.51], [7.979, 1.817, 17.217], [3.746, 6.84, 15.237], [3.724, 1.102, 15.094], [1.985, 4.292, 11.601], [8.124, 1.073, 11.632], [9.026, 3.356, 14.585], [2.596, 1.851, 13.45], [9.366, 7.24, 13.073], [9.218, 2.518, 12.594], [7.858, 10.214, 14.574], [2.848, 5.196, 17.407], [7.661, 4.818, 15.025], [1.466, 0.261, 13.66], [8.242, 1.633, 15.186], [9.25, 3.488, 16.914], [10.406, 6.256, 10.484], [5.046, 5.413, 15.482], [2.268, 5.555, 15.571]]}, "run_times": ["melt and quench of 2 cells with the learned potential PET-MAD, 64 runs (161 atoms): 1,972 to 5,791 s each on 4 vCPUs (AMD EPYC, Intel Xeon).", "r²SCAN relaxation, 128 runs (161 atoms): 85 to 767 s each on 16 vCPUs (AMD EPYC, Intel Xeon).", "HSE06 single point, 4 runs (161 atoms): 411 to 1,130 s each on 16 vCPUs (AMD EPYC, Intel Xeon)."]}